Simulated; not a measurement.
{"formula": "Ba2CaCr2F14", "space_group": "P2/c", "property": "Bader charges", "method": {"name": "r²SCAN+U (U = 1 eV on Cr), with Bader's analysis of the density", "program": "our DFT code", "known_error": "In our tests on over 100 crystals, our DFT code's and VASP's mean charges of an element differed by 0.01 e in the median, and by about 0.3 e at most, in perchlorates, where our DFT code's match a calculation with all the electrons."}, "notes": ["Sites are numbered by element in the order of the structure's list, and are given only where an element's atoms differ by 0.05 e or more.", "A Bader charge is not an oxidation state: in a salt it's usually smaller, and in an alloy it also counts how the atoms share the space.", "Our own script averages the atoms' charges, and gives any maximum of the density on a bond between two like atoms of a non-metal or metalloid to those atoms.", "The remaining notes are on the crystal's structure and ground state.", "In our tests on five chlorides and bromides, the gap in r²SCAN with a U was up to 1.5 eV too narrow. We have tested no fluoride, whose gap may be several eV too narrow.", "r²SCAN+U can choose the wrong magnetic order, or give one to a crystal that really has none."], "caution": "The crystal's structure or ground state is in some doubt; see the notes after the results.", "structure": {"cell": {"a": 5.642, "b": 5.12, "c": 20.514, "beta": 105.79}, "sites": [["Ba", "4g", 0.1865, 0.2366, 0.4282], ["Ca", "2e", 0, 0.7684, 0.25], ["Cr", "4g", 0.3557, 0.1959, 0.616], ["F", "4g", 0.0677, 0.3052, 0.555], ["F", "4g", 0.1661, 0.0484, 0.6685], ["F", "4g", 0.1049, 0.4667, 0.3234], ["F", "4g", 0.3842, 0.4866, 0.6606], ["F", "4g", 0.3061, 0.1042, 0.0629], ["F", "4g", 0.3644, 0.0518, 0.8315], ["F", "4g", 0.5307, 0.3171, 0.556]], "relaxed_in": "r²SCAN+U (U = 1 eV on Cr)", "starting_structure": "a calculated one from the Materials Project"}, "values": {"mean_charges_e": {"Ba": 1.76, "Ca": 1.7, "Cr": 2.32, "F": -0.7}, "charges_of_unlike_sites_e": {"F1": -0.71, "F2": -0.73, "F3": -0.81, "F4": -0.56, "F5": -0.71, "F6": -0.67, "F7": -0.74}, "mean_basin_volumes_Å3": {"Ba": 23.6, "Ca": 12.9, "Cr": 6.4, "F": 14.6}}, "ground_state": {"method": "r²SCAN+U", "program": "our DFT code", "energy_above_hull_meV_per_atom": 83, "magnetic_order": "ferromagnetic", "kind_of_order_is_decided_in_this_method": false}, "notes_on_the_results": {"notes": ["The basins leave out 3% of the cell, where the density is under 0.001 electrons per bohr³.", "The remaining notes are on the crystal's structure and ground state.", "The crystal's relaxation moved far from the starting structure.", "The magnetic order is undecided, since the lowest states are too close to rank with confidence."]}, "run_times": {"this_property": ["Our DFT code, r²SCAN+U single point with Bader charges (38 atoms, 64 k-points, spin-polarised): 89 s on 16 vCPUs (AMD EPYC)."]}}